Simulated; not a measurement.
{"formula": "AgSeF6", "space_group": "Fm-3m", "property": "optical response and colour of a metal", "method": {"name": "r²SCAN", "program": "dft", "known_error": "In our tests on 21 metals, its reflectance near 633 nm missed the measured one by 4 percentage points in the median, but by 19 to 28 in copper, TiN and AuAl₂, and in an earlier test by 38 in VN."}, "notes": ["The spectrum is that of independent particles, without local fields or spin–orbit coupling. The free electrons' damping isn't calculated, but taken as 0.1 eV. The transitions between bands are smeared by 0.1 eV, and their lifetimes, which would smooth peaks and dips, are left out.", "A reflectance is a flat surface's at normal incidence, and the colour is that of its mirror reflection in daylight. They and ε are means over polarisations. The film is free-standing and has that mean ε, and the sunlight is AM1.5G. The sphere is far smaller than the wavelength, and a value for a range is a mean over photon energy. The dip is the lowest clear local minimum from 390 to 750 nm, and its place is only rough.", "The lowest plasmon is taken as the first energy at which ε₁ rises through zero with an ε₂ under 2, or under 5 if that zero is sharp. The strongest peak of energy loss can lie far higher."], "caution": "The crystal's structure or ground state is in some doubt; see the notes after the results.", "values": {"unscreened_plasma_energy_of_free_electrons_eV": 2.68, "lowest_plasmon_eV": 1.11, "interband_onset_eV": 1.18, "width_of_clear_window_above_plasmon_eV": 0.07, "reflectance_percent": {"450 nm": 0, "550 nm": 40, "633 nm": 81, "650 nm": 73}, "permittivity_at_633_nm": {"ε1": -2.3, "ε2": 0.55}, "dip_in_reflectance": {"wavelength_nm": 450, "reflectance_percent": 0}, "interband_ε2": {"0.5 eV": 0.0, "0.75 eV": 0.0, "1 eV": 0.1, "1.25 eV": 1.8, "1.5 eV": 6.1, "2 eV": 0.23, "3 eV": 0.03, "5 eV": 0.25}, "plasmonic_quality_−ε1/ε2_at_633_nm": 4.2, "colour_CIELAB": {"L*": 72, "a*": 30, "b*": 113, "C*": 117}, "sunlight_absorbed_by_an_opaque_piece_percent": 60, "daylight_through_a_10_nm_film_percent": 97, "absorption_of_a_small_sphere_in_water_um2_per_um3": {"400 to 700 nm": 17, "700 to 1350 nm": 22}, "mean_interband_ε2_from_800_to_2500_nm": 1.5}, "structure": {"cell": {"a": 8.29}, "sites": [["Ag", "4a", 0, 0, 0], ["Se", "4b", 0.5, 0.5, 0.5], ["F", "24e", 0.2751, 0, 0]], "relaxed_in": "r²SCAN", "starting_structure": "a calculated one from the Open Quantum Materials Database"}, "ground_state": {"method": "r²SCAN", "program": "dft", "energy_above_hull_meV_per_atom": 74, "magnetic_order": "none"}, "notes_on_the_results": {"notes": ["With the transitions between bands, the lowest plasmon lies at 1.11 eV, where the mean ε₁ rises through zero and ε₂, with the free electrons' part, is 1.0.", "Up to 8 eV, the mean ε₂ of the transitions between bands has local peaks of 6.1 at 1.6 eV, 1.5 at 4.2 eV and 2.5 at 6.1 eV. It first reaches 1 at 1.18 eV. It stays under 1 from the plasmon up to 1.18 eV, which is a clear window of 0.07 eV, less than the transitions are smeared by.", "Between 0.5 and 5 eV, a small sphere of it in water absorbs with its most prominent peak at 1.91 eV, where its cross-section for each volume is 151 μm² per μm³ and ε is −3.0 + 1.1i. The sphere's plasmon needs ε₁ near −3.5 and a small ε₂.", "The remaining notes are on the crystal's structure and ground state.", "The crystal's relaxation began in space group P-1 with 8 atoms in the primitive cell, and ended within 0.03 Å of the higher symmetry of space group Fm-3m.", "In our runs, under 1% of the halogen-rich crystals that began from a measured structure were metals without moments. So the real crystal may distort, split its valences or take moments, and have a gap, though HSE06 seldom opened one in such a metal's own structure."]}, "run_times": {"this_property": ["r²SCAN single point with independent-particle optics (8 atoms, 432 k-points, 82 bands, k·p interpolation between the k-points): 54 s on 4 vCPUs (AMD EPYC)."]}}